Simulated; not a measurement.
{"subject": "A step of wet etching: the Si–Ge bond of SiH₂–Ge on an edge of a ten-atom cage cut from silicon and capped with H, as on a (100) face, with Si elsewhere, attacked in water by F⁻, with 3 further water molecules", "context": "The cluster is a free molecule that stands for one site of SiGe, with no lattice to hold it. The etchant is met in ammonium fluoride and buffered HF. Clusters and etchants are crossed systematically, so this needn't be a workable etch, and one step's rate isn't a film's etch rate.", "cluster_smiles": "[SiH2]1[SiH]2[SiH2][SiH]3[SiH2][SiH]1[SiH2][GeH:2]([SiH2]2)[SiH2:1]3", "etchant_smiles": "[F-:3]", "numbered_atoms": "1 is the centre, 2 leaves it, and 3 or an atom like it attacks. Protons on N, O, S and halogens are free to move, so the names are of the starting forms.", "total_charge": -1, "method": {"search": "A learned potential (OrbMol-v2), with a correction for the solvent that we fitted to DFT, searched at random for the complexes, intermediates and saddles, with protons passing directly or by way of the other molecules. It kept only paths on which the named etchant breaks the named bond, though a water may bind the centre too, and which leave the cluster's other bonds whole. So an attack by another of the molecules, on another bond or on a capping group may be faster. Most of that search ran on a quicker network that we taught to copy the potential, which then refined the lowest. All structures are closed shells, so no path by way of radicals, or of the solid's own electrons and holes, was searched.", "structures_and_vibrations": "B3LYP-D4 in PySCF, in a C-PCM continuum of water with SMD's radii (but at least 2 Å for metals), then converged the lowest candidates, followed each saddle downhill to both its ends by relaxations in short steps, and gave the vibrations, by differences of its forces. Its basis is def2-SVP on H to F, and def2-TZVP on heavier atoms without the main groups' f functions, with diffuse functions on N, chalcogens and halogens. Every structure, vibration and energy here is from DFT or beyond. ", "energies": "Final energies are single points by PySCF, in the def2-TZVPD basis with density fitting, in SMD's continuum of water at 25 °C, with SMD18's radii for Br and I and at least 2 Å for each metal. Elements past Kr have def2's scalar-relativistic core potentials, and there is no other relativity, no spin–orbit coupling and no counterpoise correction. The second continuum is C-PCM, with 1.2 times the van der Waals radii (1.32 Å for H, and at least 2.4 Å for metals) and no surface tensions. The values in a vacuum are on the same structures. There most ions with two or more negative charges don't bind their last electrons, which only the basis holds in.", "charges_and_bond_orders": "Charges, Wiberg's bond orders (both in intrinsic atomic orbitals) and frontier levels are ωB97M-V's in SMD. Atoms are numbered by their lines in that point's own structure, and angles are in degrees.", "free_energies": "A free energy adds to each method's energy the zero-point and thermal terms of a rigid rotor and harmonic oscillator, with Grimme's free-rotor entropy for soft modes, at 1 mol/L. Each state is the lowest arrangement that was found for it, with no symmetry number or entropy of conformers, so values are for one bond. Changes of conformer and of hydrogen bonds, the moves of protons away from an intermediate's centre or within the reactants' and products' complexes, and a metal's uptake of water are all taken to be fast.", "barriers_and_rates": "The barrier is the largest rise in free energy along the path, from the separate reactants, their complex, or any intermediate that is reached before that rise's top. B3LYP-D4, with estimated thermal terms, judges which minima off the path are so reached. But where such a minimum seemed deep enough to raise the barrier, and its way in lay within about 30 kJ/mol of that top, ωB97M-V at 25 °C settles it for all methods. Every method's barrier is along the path that is lowest by ωB97M-V, which needn't be its own lowest. Rates are Eyring's, with no tunnelling or recrossing. The continuum is that of pure water at 25 °C at every temperature, which is a rough stand-in for a hot or concentrated bath, and its own entropy is counted in the energy. Bringing molecules together costs a gas's entropy here, so a barrier from the separate reactants probably grows too fast with temperature, by roughly 15 kJ/mol in 100 K, and these rates give no reliable activation energy."}, "known_errors": "These calculations missed their check against measurements, in every method. On 31 measured rates of molecules in water, ωB97M-V's barriers are 13 kJ/mol (17%) off on average, which is over a hundredfold in rate. It orders 49 of 53 clearly different pairs of molecules' rates rightly, but its differences are about as far off as the measured ones are large. Against 19 etch rates of Si, Ge and their compounds, each taken as one site's barrier, it's 27 kJ/mol (30%) off, and orders only 16 of 21 clear pairs rightly, so it doesn't predict selectivities. Its 22 activation energies are 30 kJ/mol (51%) too low on average. No molecule tested an oxidation, fluoride's attack on Si, or any bond of Si or Ge but Si–O, and nothing tested HfO₂, ZrO₂, a low-k film or any III–V compound but AlN. For bonds of Ge, ωB97M-V rightly makes SiGe slower than Si in TMAH, but with a barrier 40 kJ/mol (46%) too high. That of Ge in H₂O₂ is 57 (83%) too high, which wrongly makes it slower than Si there, though it really etches far faster. In our own tests, three new searches in place of the one, with an earlier and less thorough way of following them up, moved 102 barriers by 4 kJ/mol (6%) on average, 13 of them by over 10, and by at most 26. Converging and vibrating the structures again in a triple-zeta basis on every atom moved 21 smaller cases' barriers by 1.2 kJ/mol (1.4%) on average, and by at most 4. The forces leave out the grid's response. Adding it, on a finer grid, moved 34 structures' free energies by 0.3 kJ/mol on average (0.4% of a typical barrier), and by at most 3.", "separate_reactants": {"about": "The zero of every level is the cluster alone at 1 mol/L, and the etchant together with its waters at 1 mol/L, each in the continuum.", "cluster": {"centre": "Si10", "centre's_charge": 0.28, "centre's_neighbours": [{"atoms": "Si10–Ge8", "group": "GeH(Si)(Si), which leaves", "length_ang": 2.395, "bond_order": 0.99, "charge": -0.1}, {"atoms": "Si10–Si4", "group": "SiH(Si)(Si)", "length_ang": 2.346, "bond_order": 0.99, "charge": 0.03, "angle_from_the_leaving_atom": 109}, {"atoms": "Si10–H25", "group": "H", "length_ang": 1.489, "bond_order": 0.96, "charge": -0.11, "angle_from_the_leaving_atom": 110}, {"atoms": "Si10–H26", "group": "H", "length_ang": 1.489, "bond_order": 0.96, "charge": -0.11, "angle_from_the_leaving_atom": 110}], "highest_filled_eV": -9.39, "lowest_empty_eV": 0.417}, "etchant_with_its_waters": {"molecules": "F⁻ + 3 H₂O", "highest_filled_eV": -11.043, "imaginary_modes_counted_as_real_per_cm": ["44i"]}}, "mechanism": "associative: the centre takes a new group, and the bond breaks afterwards", "lowest_path_found": [{"point": "the reactants' complex", "molecules": "GeSi₉H₁₆ + F⁻ + 3 H₂O", "free_energy_at_25_C_kJ_per_mol": {"ωB97M-V": 30.4, "PBE0-D3(BJ)": 30.8, "r²SCAN-D4": 29.8, "LC-ωPBE-D3(BJ)": 30.7, "ωB97M-V in C-PCM": 41.8}, "energy_without_thermal_terms_by_ωB97M-V_kJ_per_mol": -27.4, "centre": "Si10", "centre's_charge": 0.28, "centre's_neighbours": [{"atoms": "Si10–Ge8", "group": "GeH(Si)(Si), which leaves", "length_ang": 2.395, "bond_order": 0.99, "charge": -0.1}, {"atoms": "Si10–Si4", "group": "SiH(Si)(Si)", "length_ang": 2.345, "bond_order": 0.99, "charge": 0.03, "angle_from_the_leaving_atom": 109}, {"atoms": "Si10–H29", "group": "H", "length_ang": 1.49, "bond_order": 0.96, "charge": -0.11, "angle_from_the_leaving_atom": 109}, {"atoms": "Si10–H30", "group": "H", "length_ang": 1.485, "bond_order": 0.96, "charge": -0.1, "angle_from_the_leaving_atom": 111}], "imaginary_modes_counted_as_real_per_cm": ["19i"]}, {"point": "saddle 1", "what": "Between the two ends of its descents, Si10–F11 forms.", "unstable_mode_per_cm": "107i", "that_mode_mostly_changes": ["Si10–F11"], "free_energy_at_25_C_kJ_per_mol": {"ωB97M-V": 52.7, "PBE0-D3(BJ)": 56.9, "r²SCAN-D4": 51.2, "LC-ωPBE-D3(BJ)": 62.1, "ωB97M-V in C-PCM": 49.5}, "energy_without_thermal_terms_by_ωB97M-V_kJ_per_mol": -15.0, "centre": "Si10", "centre's_charge": 0.44, "centre's_neighbours": [{"atoms": "Si10–Ge8", "group": "GeH(Si)(Si), which leaves", "length_ang": 2.458, "bond_order": 0.86, "charge": -0.17}, {"atoms": "Si10–Si4", "group": "SiH(Si)(Si)", "length_ang": 2.345, "bond_order": 0.98, "charge": 0.03, "angle_from_the_leaving_atom": 102}, {"atoms": "Si10–F11", "group": "F", "length_ang": 2.27, "bond_order": 0.14, "charge": -0.68, "hydrogen_bonds_accepted": 2, "angle_from_the_leaving_atom": 173}, {"atoms": "Si10–H29", "group": "H", "length_ang": 1.482, "bond_order": 0.94, "charge": -0.13, "angle_from_the_leaving_atom": 97}, {"atoms": "Si10–H30", "group": "H", "length_ang": 1.482, "bond_order": 0.94, "charge": -0.12, "angle_from_the_leaving_atom": 99}], "other_imaginary_modes_counted_as_real_per_cm": ["8i"]}, {"point": "intermediate 1", "what": "an adduct", "molecules": "GeSi₉H₁₆F⁻ + 3 H₂O", "free_energy_at_25_C_kJ_per_mol": {"ωB97M-V": 38.6, "PBE0-D3(BJ)": 44.1, "r²SCAN-D4": 38.1, "LC-ωPBE-D3(BJ)": 54.6, "ωB97M-V in C-PCM": 34.0}, "energy_without_thermal_terms_by_ωB97M-V_kJ_per_mol": -27.4, "centre": "Si10", "centre's_charge": 0.59, "centre's_neighbours": [{"atoms": "Si10–Ge8", "group": "GeH(Si)(Si), which leaves", "length_ang": 2.557, "bond_order": 0.73, "charge": -0.23}, {"atoms": "Si10–Si4", "group": "SiH(Si)(Si)", "length_ang": 2.352, "bond_order": 0.96, "charge": -0.0, "angle_from_the_leaving_atom": 96}, {"atoms": "Si10–F11", "group": "F", "length_ang": 1.884, "bond_order": 0.29, "charge": -0.64, "hydrogen_bonds_accepted": 2, "angle_from_the_leaving_atom": 174}, {"atoms": "Si10–H29", "group": "H", "length_ang": 1.487, "bond_order": 0.91, "charge": -0.15, "angle_from_the_leaving_atom": 90}, {"atoms": "Si10–H30", "group": "H", "length_ang": 1.487, "bond_order": 0.91, "charge": -0.15, "angle_from_the_leaving_atom": 89}], "imaginary_modes_counted_as_real_per_cm": ["4i"]}, {"point": "held point 1", "what": "No lower saddle was found for this part, in which Si10–Ge8 breaks. In its place this is the structure relaxed with Ge8–Si10 held apart, from which DFT falls to the bonded side when it's let go.", "force_left_on_that_bond_eV_per_ang": 0.11, "free_energy_at_25_C_kJ_per_mol": {"ωB97M-V": 60.6, "PBE0-D3(BJ)": 73.1, "r²SCAN-D4": 65.5, "LC-ωPBE-D3(BJ)": 94.7, "ωB97M-V in C-PCM": 59.0}, "energy_without_thermal_terms_by_ωB97M-V_kJ_per_mol": -0.9, "centre": "Si10", "centre's_charge": 0.93, "centre's_neighbours": [{"atoms": "Si10–Ge8", "group": "GeH(Si)(Si), which leaves", "length_ang": 4.306, "bond_order": 0, "charge": -0.51}, {"atoms": "Si10–Si4", "group": "SiH(Si)(Si)", "length_ang": 2.348, "bond_order": 0.97, "charge": -0.03, "angle_from_the_leaving_atom": 79}, {"atoms": "Si10–F11", "group": "F", "length_ang": 1.647, "bond_order": 0.59, "charge": -0.6, "hydrogen_bonds_accepted": 0, "angle_from_the_leaving_atom": 160}, {"atoms": "Si10–H29", "group": "H", "length_ang": 1.481, "bond_order": 0.92, "charge": -0.16, "angle_from_the_leaving_atom": 89}, {"atoms": "Si10–H30", "group": "H", "length_ang": 1.48, "bond_order": 0.92, "charge": -0.16, "angle_from_the_leaving_atom": 56}]}, {"point": "intermediate 2", "what": "an intermediate with the bond broken and a new group on the centre", "molecules": "GeSi₉H₁₆F⁻ + 3 H₂O", "free_energy_at_25_C_kJ_per_mol": {"ωB97M-V": 43.3, "PBE0-D3(BJ)": 51.3, "r²SCAN-D4": 46.8, "LC-ωPBE-D3(BJ)": 73.9, "ωB97M-V in C-PCM": 40.8}, "energy_without_thermal_terms_by_ωB97M-V_kJ_per_mol": -15.9, "centre": "Si10", "centre's_charge": 0.88, "centre's_neighbours": [{"atoms": "Si10–Ge8", "group": "GeH(Si)(Si), which leaves", "length_ang": 3.562, "bond_order": 0.07, "charge": -0.42}, {"atoms": "Si10–Si4", "group": "SiH(Si)(Si)", "length_ang": 2.346, "bond_order": 0.96, "charge": -0.0, "angle_from_the_leaving_atom": 91}, {"atoms": "Si10–F11", "group": "F", "length_ang": 1.666, "bond_order": 0.55, "charge": -0.62, "hydrogen_bonds_accepted": 0, "angle_from_the_leaving_atom": 165}, {"atoms": "Si10–H29", "group": "H", "length_ang": 1.48, "bond_order": 0.92, "charge": -0.16, "angle_from_the_leaving_atom": 68}, {"atoms": "Si10–H30", "group": "H", "length_ang": 1.48, "bond_order": 0.92, "charge": -0.16, "angle_from_the_leaving_atom": 72}]}, {"point": "saddle 2", "what": "Between the two ends of its descents, Si10–O14 forms and H35 moves from O14 to Ge8.", "unstable_mode_per_cm": "1489i", "that_mode_mostly_changes": ["O14–H35", "Ge8–H35"], "free_energy_at_25_C_kJ_per_mol": {"ωB97M-V": 85.3, "PBE0-D3(BJ)": 93.9, "r²SCAN-D4": 77.6, "LC-ωPBE-D3(BJ)": 107.7, "ωB97M-V in C-PCM": 77.5}, "energy_without_thermal_terms_by_ωB97M-V_kJ_per_mol": 28.8, "centre": "Si10", "centre's_charge": 0.94, "centre's_neighbours": [{"atoms": "Si10–Ge8", "group": "GeH₂(Si)(Si), which leaves", "length_ang": 4.253, "bond_order": 0, "charge": -0.27}, {"atoms": "Si10–Si4", "group": "SiH(Si)(Si)", "length_ang": 2.365, "bond_order": 0.93, "charge": -0.03, "angle_from_the_leaving_atom": 78}, {"atoms": "Si10–F11", "group": "F", "length_ang": 1.754, "bond_order": 0.43, "charge": -0.68, "hydrogen_bonds_accepted": 0, "angle_from_the_leaving_atom": 138}, {"atoms": "Si10–O14", "group": "OH", "length_ang": 1.954, "bond_order": 0.39, "charge": -0.76, "hydrogen_bonds_accepted": 2, "angle_from_the_leaving_atom": 42}, {"atoms": "Si10–H29", "group": "H", "length_ang": 1.486, "bond_order": 0.91, "charge": -0.18, "angle_from_the_leaving_atom": 129}, {"atoms": "Si10–H30", "group": "H", "length_ang": 1.483, "bond_order": 0.9, "charge": -0.19, "angle_from_the_leaving_atom": 62}], "other_changing_bonds": [{"atoms": "Ge8–H35", "length_ang": 1.813, "bond_order": 0.57}, {"atoms": "O14–H35", "length_ang": 1.29, "bond_order": 0.35}], "other_imaginary_modes_counted_as_real_per_cm": ["18i"]}, {"point": "the products' complex", "molecules": "GeSi₉H₁₈OF⁻ + 2 H₂O", "free_energy_at_25_C_kJ_per_mol": {"ωB97M-V": -3.2, "PBE0-D3(BJ)": 20.4, "r²SCAN-D4": 4.5, "LC-ωPBE-D3(BJ)": 16.0, "ωB97M-V in C-PCM": -6.4}, "energy_without_thermal_terms_by_ωB97M-V_kJ_per_mol": -72.1, "centre": "Si10", "centre's_charge": 1.02, "centre's_neighbours": [{"atoms": "Si10–Ge8", "group": "GeH₂(Si)(Si), which leaves", "length_ang": 4.327, "bond_order": 0, "charge": 0.07}, {"atoms": "Si10–Si4", "group": "SiH(Si)(Si)", "length_ang": 2.353, "bond_order": 0.89, "charge": -0.04}, {"atoms": "Si10–F11", "group": "F", "length_ang": 1.803, "bond_order": 0.37, "charge": -0.65, "hydrogen_bonds_accepted": 1}, {"atoms": "Si10–O14", "group": "OH", "length_ang": 1.711, "bond_order": 0.67, "charge": -0.87, "hydrogen_bonds_accepted": 1}, {"atoms": "Si10–H29", "group": "H", "length_ang": 1.562, "bond_order": 0.71, "charge": -0.3}, {"atoms": "Si10–H30", "group": "H", "length_ang": 1.494, "bond_order": 0.87, "charge": -0.21}]}], "barrier": {"at_25_C_kJ_per_mol": {"ωB97M-V": 85.3, "PBE0-D3(BJ)": 93.9, "r²SCAN-D4": 77.6, "LC-ωPBE-D3(BJ)": 107.7, "ωB97M-V in C-PCM": 77.5}, "range_over_the_methods_kJ_per_mol": 30.2, "that_range_as_percent_of_ωB97M-V's_barrier": 35, "by_ωB97M-V_it_runs": "from the separate reactants to saddle 2", "its_parts_by_ωB97M-V_kJ_per_mol": {"energy_in_a_vacuum": -71.3, "the_continuum": 100.1, "zero_point_energy": -3.0, "thermal_enthalpy": -2.1, "minus_T_times_entropy": 61.6}, "the_same_rise_by_the_structures'_B3LYP-D4_kJ_per_mol": 109.1}, "rates": [{"celsius": 25, "barrier_by_ωB97M-V_kJ_per_mol": 85.3, "log10_of_the_rate_per_second_with_1_mol_per_L_of_etchant": {"ωB97M-V": -2.2, "PBE0-D3(BJ)": -3.7, "r²SCAN-D4": -0.8, "LC-ωPBE-D3(BJ)": -6.1, "ωB97M-V in C-PCM": -0.8}, "log10_of_the_dilute_rate_constant_from_the_separate_reactants_by_ωB97M-V_L_per_mol_s": -2.2}, {"celsius": 80, "barrier_by_ωB97M-V_kJ_per_mol": 96.6, "log10_of_the_rate_per_second_with_1_mol_per_L_of_etchant": {"ωB97M-V": -1.4, "PBE0-D3(BJ)": -2.7, "r²SCAN-D4": -0.3, "LC-ωPBE-D3(BJ)": -4.7, "ωB97M-V in C-PCM": -0.3}}], "net_reaction": {"about": "That bond's reaction with the neutral reagent, between separate molecules in the continuum with no explicit water, each at 1 mol/L but for water, which is pure. Against eight measured equilibria, ωB97M-V's net reactions are 28 kJ/mol (109%) too favourable for the four in which HF replaces a borate's OH, and 6 (47%) off on average for the rest. Against the NBS tables (Wagman et al., J. Phys. Chem. Ref. Data 11, Suppl. 2, 1982), ωB97M-V in SMD hydrates a lone HF 14 kJ/mol (43%) too weakly, and a water 4 kJ/mol (16%) too strongly, which by itself makes the side with HF too high.", "smiles": "F + [SiH2]1[SiH]2[SiH2][SiH]3[SiH2][SiH]1[SiH2][GeH]([SiH2]2)[SiH2]3 >> F[SiH2][SiH]1[SiH2][SiH]2[SiH2][GeH2][SiH2][SiH]([SiH2]1)[SiH2]2", "free_energy_at_25_C_kJ_per_mol": {"ωB97M-V": -46.7, "PBE0-D3(BJ)": -28.5, "r²SCAN-D4": -42.2, "LC-ωPBE-D3(BJ)": -34.9, "ωB97M-V in C-PCM": -43.5}, "energy_without_thermal_terms_by_ωB97M-V_kJ_per_mol": -77.8}, "other_saddles_or_held_points": {"about": "These are the structures' own B3LYP-D4 energies, with no thermal terms, above the reactants' complex. None is on the paths above.", "list": [{"between": ["the products' complex", "an intermediate with the bond broken and a new group on the centre"], "is_a_saddle": true, "energy_kJ_per_mol": 71.5, "changing_bonds_ang": ["Ge–H 1.81", "O–H 1.29"]}]}, "starts_in_the_search": 9580, "series": ["MH₂–M′ in a ten-atom cage, as on a (100) face, in which what changes is the elements", "SiH₂–Ge on an edge of a ten-atom cage cut from silicon and capped with H, as on a (100) face, with Si elsewhere with each etchant"], "structures_ang": {"the separate cluster": ["Si -2.567 -0.672 -0.520", "Si -1.834 0.407 1.433", "Si -0.253 -0.946 2.520", "Si 1.576 -1.367 1.109", "Si 0.819 -2.434 -0.840", "Si -0.755 -1.093 -1.952", "Si 0.247 0.939 -2.561", "Ge 1.016 2.061 -0.590", "Si -0.846 2.457 0.862", "Si 2.602 0.664 0.536", "H -3.572 0.178 -1.217", "H -3.229 -1.958 -0.161", "H -2.997 0.637 2.340", "H -0.886 -2.236 2.913", "H 0.215 -0.272 3.763", "H 2.552 -2.250 1.812", "H 0.198 -3.741 -0.484", "H 1.972 -2.709 -1.743", "H -1.241 -1.806 -3.170", "H -0.735 1.797 -3.280", "H 1.393 0.687 -3.479", "H 1.679 3.405 -0.975", "H -0.386 3.161 2.092", "H -1.841 3.330 0.180", "H 3.097 1.349 1.763", "H 3.772 0.412 -0.350"], "the reactants' complex": ["Si 1.121 2.371 2.501", "Si -0.581 3.401 1.254", "Si -2.552 2.139 1.456", "Si -2.209 -0.050 0.676", "Si -0.496 -1.029 1.949", "Si 1.499 0.187 1.723", "Si 2.173 0.312 -0.520", "Ge 0.417 1.287 -1.824", "Si 0.052 3.508 -1.003", "Si -1.631 0.067 -1.593", "F 0.530 -3.560 -1.418", "O 1.143 -2.367 -3.631", "O 2.371 -3.762 0.387", "O -1.891 -4.007 -0.623", "H 0.729 2.332 3.938", "H 2.375 3.168 2.394", "H -0.819 4.778 1.781", "H -2.973 2.103 2.885", "H -3.644 2.787 0.677", "H -3.466 -0.837 0.845", "H -0.902 -1.017 3.383", "H -0.300 -2.448 1.549", "H 2.569 -0.453 2.543", "H 2.534 -1.034 -1.038", "H 3.382 1.177 -0.620", "H 0.836 1.339 -3.313", "H -1.016 4.175 -1.798", "H 1.297 4.313 -1.144", "H -2.703 0.795 -2.330", "H -1.508 -1.287 -2.190", "H 0.897 -2.798 -2.764", "H 1.047 -1.417 -3.475", "H 2.935 -2.984 0.278", "H 1.666 -3.664 -0.315", "H -0.954 -3.819 -0.915", "H -1.928 -3.705 0.295"], "saddle 1": ["Si -0.351 3.534 1.898", "Si -1.025 3.256 -0.333", "Si 0.561 1.932 -1.443", "Si 0.846 -0.165 -0.422", "Si 1.419 0.161 1.833", "Si -0.177 1.451 2.969", "Si -2.240 0.345 2.853", "Ge -2.752 -0.057 0.545", "Si -3.071 2.118 -0.409", "Si -1.091 -1.478 -0.579", "F 0.257 -2.989 -1.606", "O 2.169 -3.859 -0.083", "O 3.905 -3.210 -2.224", "O 1.644 -2.335 -3.690", "H -1.337 4.390 2.619", "H 0.963 4.237 1.943", "H -1.113 4.593 -0.993", "H 1.878 2.633 -1.459", "H 0.147 1.745 -2.864", "H 2.028 -0.794 -1.075", "H 2.746 0.840 1.903", "H 1.568 -1.163 2.503", "H 0.257 1.659 4.382", "H -3.286 1.163 3.532", "H -2.140 -0.942 3.602", "H -4.154 -0.740 0.534", "H -4.115 2.901 0.313", "H -3.511 2.014 -1.831", "H -1.205 -2.646 0.327", "H -1.752 -1.585 -1.901", "H 1.399 -3.518 -0.622", "H 2.234 -3.258 0.674", "H 3.411 -3.451 -1.410", "H 3.201 -2.865 -2.816", "H 1.065 -2.547 -2.903", "H 1.621 -1.369 -3.766"], "intermediate 1": ["Si -0.146 -0.073 4.038", "Si -1.763 -1.076 2.663", "Si -0.663 -2.111 0.870", "Si 0.633 -0.608 -0.389", "Si 2.123 0.513 1.040", "Si 1.047 1.557 2.844", "Si -0.441 3.127 1.945", "Ge -1.825 1.975 0.353", "Si -3.168 0.571 1.767", "Si -0.696 0.864 -1.654", "F 0.020 0.155 -3.246", "O -0.280 -2.477 -3.800", "O 2.681 0.210 -3.727", "O 2.516 -2.569 -4.285", "H -0.808 0.552 5.219", "H 0.790 -1.110 4.560", "H -2.509 -2.103 3.451", "H 0.231 -3.189 1.385", "H -1.662 -2.770 -0.021", "H 1.490 -1.460 -1.268", "H 3.115 -0.478 1.552", "H 2.891 1.527 0.261", "H 2.068 2.177 3.742", "H 0.365 4.200 1.288", "H -1.194 3.790 3.052", "H -2.834 3.083 -0.117", "H -3.860 1.290 2.878", "H -4.240 -0.116 0.985", "H -0.158 2.186 -2.071", "H -2.034 0.432 -2.139", "H -0.239 -1.519 -3.582", "H -0.520 -2.909 -2.966", "H 3.112 0.376 -2.875", "H 1.717 0.258 -3.531", "H 1.551 -2.655 -4.125", "H 2.687 -1.621 -4.097"], "held point 1": ["Si 0.443 3.780 1.048", "Si 1.154 2.980 -1.039", "Si -0.805 2.372 -2.170", "Si -2.119 0.797 -1.019", "Si -2.089 0.922 1.336", "Si -0.237 1.954 2.351", "Si 1.573 0.473 2.538", "Ge 1.860 -0.703 0.440", "Si 2.683 1.209 -0.804", "Si -1.697 -1.336 -1.904", "F -2.681 -1.499 -3.214", "O -0.668 -4.981 -0.296", "O 1.628 -3.795 -1.405", "O -0.544 -2.943 1.540", "H 1.557 4.488 1.743", "H -0.660 4.770 0.873", "H 1.754 4.113 -1.811", "H -0.503 1.816 -3.521", "H -1.636 3.593 -2.380", "H -3.541 1.038 -1.417", "H -2.285 -0.453 1.880", "H -3.314 1.693 1.702", "H -0.722 2.453 3.676", "H 1.234 -0.467 3.653", "H 2.713 1.290 3.070", "H 3.318 -1.263 0.772", "H 3.060 0.834 -2.206", "H 3.918 1.860 -0.256", "H -2.062 -2.454 -1.004", "H -0.324 -1.524 -2.425", "H -1.418 -4.816 -0.887", "H -0.724 -4.263 0.382", "H 1.599 -2.933 -0.946", "H 0.827 -4.260 -1.074", "H 0.071 -2.305 1.109", "H -1.363 -2.437 1.665"], "intermediate 2": ["Si -2.302 -2.362 -2.362", "Si 0.041 -2.345 -2.288", "Si 0.732 -3.030 -0.151", "Si -0.338 -1.969 1.653", "Si -2.622 -1.546 1.294", "Si -3.141 -0.771 -0.858", "Si -2.144 1.320 -1.227", "Ge 0.264 1.405 -0.919", "Si 0.813 -0.169 -2.687", "Si 0.756 -0.003 2.315", "F 1.130 -0.246 3.920", "O 3.678 2.317 -0.455", "O 0.872 3.969 1.325", "O 3.394 3.268 2.179", "H -2.833 -3.716 -2.030", "H -2.759 -2.048 -3.748", "H 0.561 -3.360 -3.260", "H 2.204 -2.830 -0.006", "H 0.488 -4.496 -0.009", "H -0.256 -2.909 2.818", "H -3.086 -0.576 2.329", "H -3.363 -2.819 1.541", "H -4.635 -0.746 -0.965", "H -2.538 1.765 -2.602", "H -2.843 2.274 -0.307", "H 0.242 0.242 0.201", "H 2.294 -0.275 -2.886", "H 0.282 0.270 -4.016", "H -0.086 1.213 2.371", "H 2.085 0.249 1.715", "H 2.731 2.201 -0.667", "H 3.666 2.622 0.480", "H 0.171 3.727 1.951", "H 0.758 3.330 0.582", "H 3.323 2.520 2.791", "H 2.460 3.524 1.981"], "saddle 2": ["Si 1.920 3.396 0.362", "Si -0.106 2.894 1.433", "Si 0.415 1.245 3.015", "Si 1.248 -0.756 2.099", "Si 2.770 -0.383 0.333", "Si 2.552 1.571 -0.965", "Si 0.895 1.298 -2.601", "Ge -1.039 0.387 -1.502", "Si -1.745 2.217 -0.106", "Si -0.534 -2.276 1.775", "F -0.830 -2.289 3.504", "O -3.574 -2.118 -2.982", "O -2.289 -3.917 -1.298", "O -0.362 -2.332 -0.171", "H 2.960 3.707 1.386", "H 1.780 4.604 -0.502", "H -0.575 4.105 2.175", "H 1.436 1.827 3.935", "H -0.782 0.939 3.851", "H 2.089 -1.339 3.193", "H 4.138 -0.365 0.932", "H 2.738 -1.560 -0.587", "H 3.889 1.847 -1.575", "H 0.705 2.610 -3.293", "H 1.413 0.358 -3.642", "H -2.140 0.414 -2.631", "H -2.122 3.435 -0.888", "H -2.964 1.855 0.681", "H -0.241 -3.732 1.758", "H -1.903 -1.780 1.491", "H -1.850 -4.630 -1.788", "H -3.088 -1.287 -2.851", "H -1.553 -3.391 -0.897", "H -3.111 -2.763 -2.397", "H -0.654 -1.209 -0.735", "H 0.513 -2.582 -0.514"], "the products' complex": ["Si -0.300 3.462 0.904", "Si 1.122 2.335 -0.578", "Si -0.153 1.114 -2.128", "Si -1.561 -0.469 -1.120", "Si -2.906 0.718 0.394", "Si -1.663 1.899 1.995", "Si -0.371 0.488 3.362", "Ge 1.975 0.478 2.888", "Si 2.653 1.056 0.665", "Si -0.201 -1.978 0.067", "F -0.838 -3.387 -0.861", "O -1.079 -3.542 -3.530", "O 1.623 -2.680 -3.290", "O 1.342 -2.421 -0.526", "H 0.505 4.228 1.899", "H -1.145 4.440 0.162", "H 1.919 3.348 -1.335", "H 0.774 0.458 -3.095", "H -0.946 2.109 -2.909", "H -2.470 -1.000 -2.186", "H -3.840 -0.207 1.099", "H -3.756 1.707 -0.334", "H -2.616 2.633 2.882", "H -0.903 -0.899 3.324", "H -0.538 0.965 4.768", "H 2.678 1.449 3.874", "H 3.028 -0.181 -0.075", "H 3.911 1.854 0.772", "H 0.376 -0.741 0.828", "H -0.711 -2.622 1.314", "H -1.685 -2.838 -3.805", "H -1.072 -3.493 -2.546", "H 1.566 -2.584 -2.312", "H 0.716 -2.955 -3.539", "H 2.530 -0.933 3.204", "H 2.036 -1.812 -0.230"]}, "run_times": ["search by a learned potential (OrbMol-v2) plus a model of solvation (36 atoms): 1,202 s on 32 vCPUs (AMD EPYC).", "convergence of saddles, with the descents to their ends, by B3LYP-D4 in C-PCM water, in PySCF, 6 runs (36 atoms): 1,749 to 2,870 s each on 16 vCPUs (AMD EPYC, Intel Xeon).", "relaxation of the lowest candidates by B3LYP-D4 in C-PCM water, in PySCF, 6 runs (26 to 36 atoms): 82 to 1,726 s each on 16 vCPUs (AMD EPYC, Intel Xeon).", "vibrations by B3LYP-D4 in C-PCM water, in PySCF, 16 runs (26 to 36 atoms): 1,066 to 2,019 s each on 32 vCPUs (AMD EPYC, Intel Xeon).", "def2-TZVPD single points in PySCF, in four functionals in SMD water, and in ωB97M-V also in C-PCM and a vacuum, 10 runs (26 to 36 atoms): 538 to 1,865 s each on 8 vCPUs (AMD EPYC, Intel Xeon).", "search by a learned potential (OrbMol-v2) plus a model of solvation, 3 runs (10 to 28 atoms): 35 to 496 s each on 16 vCPUs (AMD EPYC, Intel Xeon).", "relaxation of the lowest candidates by B3LYP-D4 in C-PCM water, in PySCF, 2 runs (2 to 10 atoms): 12 to 149 s each on 4 vCPUs (AMD EPYC, Intel Xeon).", "vibrations by B3LYP-D4 in C-PCM water, in PySCF, 2 runs (2 to 10 atoms): 7 to 75 s each on 4 vCPUs (AMD EPYC, Intel Xeon).", "search by a learned potential (OrbMol-v2) plus a model of solvation (2 atoms): 11 s on 4 vCPUs (AMD EPYC).", "def2-TZVPD single points in PySCF, in four functionals in SMD water, and in ωB97M-V also in C-PCM and a vacuum, 2 runs (2 to 10 atoms): 11 to 136 s each on 4 vCPUs (AMD EPYC, Intel Xeon)."]}